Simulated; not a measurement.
{"fragment": "BH2F", "formula": "BH2F", "face": "Rh(111)", "about": "Part of a network of reactions for the thermal atomic layer deposition of Rh on itself. The slab was cut from the crystal at rev-vdW-DF2's lattice (a = 3.811 Å), and is 6.6 Å thick, with its lowest 50% of atoms held. In rev-vdW-DF2's tests of this slab with Cl, CO and an adatom, a finer k-mesh than the energies' moved an energy of adsorption by up to 0.01 eV (0.6%), a wider cell (where the site was the same) by 0.04 eV (2.1%), and more held layers by 0.06 eV (3.0%), where the percentages are of those energies' mean size. The clean slab has no moment in rev-vdW-DF2, but r²SCAN+rVV10 has a magnetic state that is 3 meV an atom lower, which isn't used.", "method": "Plane-wave PAW DFT. rev-vdW-DF2 made the structures and vibrations, from starts that learned potentials proposed, and r²SCAN+rVV10, optB88-vdW and RPBE are single points on those structures. optB88-vdW is close kin to rev-vdW-DF2, so their agreement shows little, and RPBE has no dispersion, so it binds large fragments too weakly. A star marks what is adsorbed. Each fragment is alone in its cell on a clean face, where a film that grows is crowded and rough. Energies are electronic, with no zero-point energy unless they say so. The slab is Rh64, with its lowest 32 atoms held, in a cell of 1.01 nm² by 25 Å, with a dipole correction. Its k-mesh is 2×2 shifted for structures and 3×3 shifted for energies, which are extrapolated from a Gaussian smearing of 0.2 eV. Each energy had a search for lower electronic states. rev-vdW-DF2's also tested for a magnet, and the other methods have spin only where it found one. Free molecules and solids were relaxed in rev-vdW-DF2 too, in cells and meshes of their own, and each method has one cutoff for them and the slab. Atoms count as bonded within 1.22 times the sum of their covalent radii plus 0.1 Å, and hollows of different stacking aren't told apart. Wavenumbers are with the slab held still, so by the reduced mass the stretch of a bond to one of its atoms is too low, by up to about half where that atom is much the lighter.", "search": "The learned potential PET-MAD relaxed 40 starts, which were made by docking it at random sites. It then tried 16 changes to the lowest. Another learned potential relaxed 96 more starts. DFT relaxed 6 of the proposed structures. Its state came from none of those searches' starts, but from a second search or a saddle's descent.", "known_errors": ["Against 9 binding energies of H, O and small molecules on Ru, Rh and Ir, derived from measurements, the mean absolute error was 0.33 eV (29% of the mean size) in rev-vdW-DF2, 0.49 (43%) in r²SCAN+rVV10, 0.33 (29%) in optB88-vdW and 0.29 (25%) in RPBE. In rev-vdW-DF2, all of them were too strong. RPBE's error is mostly that of NH₃ and two alkanes, which it binds too weakly or not at all. In rev-vdW-DF2, 7 differences between them of over 0.2 eV (0.61 on average) were 25% off, and 100% had the right sign. So rev-vdW-DF2 missed our pass mark (0.2 eV and 25%, with differences under 50% off and 85% right in sign). Trends between faces are barely tested. No measured case had a halogen, a precursor or a large ligand, or was on Mo or a compound.", "A random 75 early fragments were searched again, about three times as hard and from another seed. In rev-vdW-DF2 that found a state over 0.1 eV lower (3% of a mean formation energy) in 6 of them, by at most 0.8 eV. The larger ones among them had had about 50 to 65 starts on PET-MAD, where later ones have 112."], "first_starts_that_became_something_else_on_PET-MAD": {"BF* + 2 H*": 39}, "adsorption_energy_eV": {"reaction": "BH2F(g) → BH2F*", "rev-vdW-DF2": -0.1, "r²SCAN+rVV10": -0.13, "optB88-vdW": -0.14, "RPBE": 0.03, "range": "0.17 eV, of values near zero (0.04 eV without RPBE)", "signs": "too near zero to tell"}, "formation_energy_eV": {"reaction": "BH3(g) + HF(g) → BH2F* + H2(g)", "rev-vdW-DF2": -1.52, "r²SCAN+rVV10": -1.56, "optB88-vdW": -1.6, "RPBE": -1.29, "range": "0.31 eV, 21% of their mean size (0.08 eV without RPBE)", "signs": "agree"}, "desorption": {"about": "Whole, by detailed balance with an ideal gas, assuming that every collision sticks with no barrier, on 15 sites a nm². It may react sooner. The adsorbate's atoms vibrate harmonically on a rigid slab, with imaginary modes and those under 50 cm⁻¹ raised to that, which understates the entropy of what is loosely bound.", "°C": [200, 300, 400], "rev-vdW-DF2_zero_point_change_on_adsorbing_eV": 0.02, "free_energy_of_adsorption_at_10_Pa_eV": {"rev-vdW-DF2": [0.82, 0.99, 1.16], "r²SCAN+rVV10": [0.78, 0.96, 1.13], "optB88-vdW": [0.77, 0.94, 1.12]}, "log10_rate_constant_per_s": {"rev-vdW-DF2": [12.9, 12.8, 12.8], "r²SCAN+rVV10": [12.5, 12.5, 12.5], "optB88-vdW": [12.4, 12.4, 12.4], "range": [0.5, 0.4, 0.4]}, "unbound_at_this_structure_or_too_weakly_bound_for_a_rate_in": ["RPBE"]}, "in_rev-vdW-DF2": {"bonded": "no bond to the slab", "bonds_to_the_slab_Å": "none, and the nearest contact is 3.53 Å", "own_bonds_Å": {"B1–H2": 1.2, "B1–H3": 1.2, "B1–F4": 1.33}, "bader_charge_e": -0.02, "bader_charges_e": {"B1": 2.0, "H2": -0.59, "H3": -0.59, "F4": -0.83}, "work_function_eV": {"clean": 5.43, "with_it": 5.16}, "largest_move_of_a_slab_atom_Å": 0.0, "wavenumbers_cm-1": "42i 29i 17i 27 37 46 987 1044 1138 1302 2510 2613", "structure_Å": "B1 0.00 0.00 4.40; H2 -0.28 -1.06 4.89; H3 0.72 0.82 4.91; F4 -0.54 0.30 3.23"}, "doubts": ["Some of these results are doubtful; see the notes after them."], "notes_on_the_results": {"doubts": ["In DFT 5 of its 6 starts didn't stay whole, and the lowest of those became BF* + 2 H*, so this minimum may be a high and short-lived one, whose energy is no guide to how strongly the face binds it."]}, "run_times": ["a search for a fragment's poses with the learned potential PET-MAD (68 atoms): 288 s on 16 vCPUs (Intel Xeon).", "relaxations with a learned potential, and not DFT (68 atoms): 19 s on one shared H100.", "rev-vdW-DF2 relaxation of a slab, 7 runs (64 to 68 atoms): 27 to 1,105 s each on 16 vCPUs (AMD EPYC, Intel Xeon).", "rev-vdW-DF2 single point on a slab, with a search for lower electronic states, 3 runs (64 to 68 atoms): 18 to 284 s each on 16 vCPUs (AMD EPYC).", "r²SCAN+rVV10 single point on a slab, with a search for lower electronic states, 2 runs (64 to 68 atoms): 101 to 173 s each on 16 vCPUs (AMD EPYC).", "optB88-vdW single point on a slab, with a search for lower electronic states, 2 runs (64 to 68 atoms): 40 to 61 s each on 16 vCPUs (AMD EPYC).", "RPBE single point on a slab, with a search for lower electronic states, 2 runs (64 to 68 atoms): 29 to 64 s each on 16 vCPUs (AMD EPYC, Intel Xeon).", "rev-vdW-DF2 force constants of an adsorbate by finite differences in the DFT code (68 atoms): 488 s on 16 vCPUs (AMD EPYC)."]}